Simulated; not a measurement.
{"formula": "La6AsTe3S2", "space_group": "C2/m", "property": "electric field gradients and quadrupole couplings", "method": {"name": "r²SCAN+rVV10", "program": "dft", "known_error": "In our tests on 74 crystals, 83 quadrupole couplings of various elements lay typically 10% from the measured ones, and within 25% four times in five, though small ones can be far off."}, "notes": ["The gradients are for atoms at rest. Vzz is the tensor's principal value of largest size. A coupling is the size of eQVzz/h, for the isotope's tabulated quadrupole moment Q (Stone, IAEA, INDC(NDS)-0833, 2021). A site's number counts its element's sites in the structure's order.", "Spin–orbit coupling is left out, which can move the gradients at and beside Te. In our tests it moved some heavy elements' by next to nothing, and Bi's in Bi₂Se₃ by over half."], "caution": "Some of these results are doubtful; see the notes after them.", "structure": {"cell": {"a": 7.523, "b": 13.029, "c": 7.777, "beta": 108.81}, "sites": [["La", "4i", 0.266, 0, 0.7861], ["La", "8j", 0.2405, 0.1683, 0.2155], ["As", "2a", 0, 0, 0], ["Te", "2d", 0, 0.5, 0.5], ["Te", "4h", 0, 0.1651, 0.5], ["S", "4g", 0, 0.3329, 0]], "relaxed_in": "r²SCAN+rVV10", "starting_structure": "a calculated one from the Alexandria database"}, "values": {"sites": {"La1": {"Vzz_1e21_V_per_m2": -3.77, "asymmetry": 0.1, "isotope": "139La", "quadrupole_coupling_size_MHz": 18.8, "highest_NQR_line_MHz": 4.02}, "La2": {"Vzz_1e21_V_per_m2": -3.64, "asymmetry": 0.13, "isotope": "139La", "quadrupole_coupling_size_MHz": 18.1, "highest_NQR_line_MHz": 3.87}, "As": {"Vzz_1e21_V_per_m2": 0.57, "asymmetry": 0.05, "Vzz_axis": "at 57° to its shortest bond (to La)", "isotope": "75As", "quadrupole_coupling_size_MHz": 4.32, "highest_NQR_line_MHz": 2.16}, "Te1": {"Vzz_1e21_V_per_m2": -2.13, "asymmetry": 0.91}, "Te2": {"Vzz_1e21_V_per_m2": 2.0, "asymmetry": 0.53}, "S": {"Vzz_1e21_V_per_m2": 0.12, "asymmetry": 0.36, "isotope": "33S", "quadrupole_coupling_size_MHz": 0.196, "highest_NQR_line_MHz": 0.1}}}, "ground_state": {"method": "r²SCAN+rVV10", "program": "dft", "energy_above_hull_meV_per_atom": 6, "magnetic_order": "none"}, "notes_on_the_results": {"notes": ["By Löwdin's projections, As's p orbital along the axis of Vzz holds 1.30 electrons, and the two across it 1.29 each on average. These counts move charge from anions to cations, so they compare only between sites with like neighbours, and to about 0.03 electron. In our tests an imbalance of under 0.2 electron followed the gradient poorly.", "At La1, La2, Te1, Te2 and S, a coarser mesh of k-points may change the gradient by up to a quarter, or by 0.04 × 10²¹ V/m² where it is small.", "Where the asymmetry is near 1, Vzz's sign and axis say little."]}, "run_times": {"this_property": ["r²SCAN+rVV10 single point with electric field gradients, 2 runs (12 atoms): 23 s (256 k-points) and 29 s (525 k-points) on 16 vCPUs (AMD EPYC).", "r²SCAN+rVV10 single point (12 atoms, 256 k-points): 29 s on 16 vCPUs (AMD EPYC).", "Together these used 22 vCPU-minutes."]}}